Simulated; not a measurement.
{"formula": "C6H6CaCl2N2O", "space_group": "Pc", "property": "second-order optical susceptibility", "method": {"name": "r²SCAN perturbation theory to third order, for the electrons at low frequency with the ions held, on the structure from r²SCAN+rVV10", "program": "The DFT code, with our own scripts for the figures over directions", "known_error": "In our tests on 17 crystals with gaps over 1.5 eV in r²SCAN, a main entry was typically 15% from the one measured with infrared light and at worst 3 times it, in NaNO₂, and small entries were far rougher."}, "notes": ["The response has local fields but no excitons, and keeps r²SCAN's own gap, which is about 4.0 eV on its k-mesh, though a mesh can miss the band edges.", "d is half of χ⁽²⁾, in Voigt's notation with x along a, y along b and z normal to both. Symmetry, and Kleinman's at low frequency, gives the entries that aren't listed, and all change sign in the inverted crystal.", "A powder's d is Kurtz and Perry's root mean square over orientations, which ignores phase matching. The largest d is a size, without its sign.", "Miller's ratio is the powder's d over the cube of the mean linear susceptibility.", "The groups that contain hydrogen are held in one orientation here. In a real crystal such groups often turn or are disordered, which can average their share of the effect away.", "The remaining notes are on the crystal's structure and ground state.", "The gap in r²SCAN+rVV10 is typically 20 to 30% too narrow, by our tests."], "values": {"powder_d_pm_per_V": 0.66, "largest_d_with_pump_and_harmonic_polarised_alike_pm_per_V": 1.53, "light_polarised_for_that_d": "at θ = 14° from z and φ = 180° from x", "d_pm_per_V": {"d33": 1.38, "d13": -0.39, "d12": 0.37, "d32": -0.28, "d11": -0.23, "d31": -0.05}, "refractive_indices_for_light_polarised": {"at θ = 65° from z and φ = 0° from x": 1.502, "along b": 1.663, "at θ = 25° from z and φ = 180° from x": 1.709}, "miller_ratio_pm_per_V": 0.148}, "structure": {"cell": {"a": 3.883, "b": 8.152, "c": 14.905, "beta": 98.07}, "sites": [["Ca", "2a", 0.004, 0.073, -0.0036], ["C", "2a", -0.0424, 0.4516, 0.3148], ["C", "2a", 0.0192, 0.2203, 0.7849], ["C", "2a", 0.0512, 0.4973, 0.7328], ["C", "2a", 0.0762, 0.3296, 0.7166], ["C", "2a", 0.152, 0.2593, 0.6295], ["C", "2a", 0.9078, 0.4307, 0.8789], ["O", "2a", 0.0848, 0.1125, 0.6121], ["N", "2a", 0.2874, 0.3566, 0.5717], ["N", "2a", 0.9439, 0.2692, 0.8654], ["H", "2a", 0.0411, 0.0894, 0.7742], ["H", "2a", 0.0942, 0.4123, 0.1823], ["H", "2a", 0.3587, 0.4747, 0.5855], ["H", "2a", 0.3495, 0.304, 0.5141], ["H", "2a", 0.8371, 0.4655, 0.9442], ["H", "2a", 0.9245, 0.3229, 0.3291], ["Cl", "2a", 0.4656, 0.1037, 0.4114], ["Cl", "2a", 0.5446, 0.2603, 0.0727]], "relaxed_in": "r²SCAN+rVV10", "starting_structure": "a measured one from the Crystallography Open Database"}, "ground_state": {"method": "r²SCAN+rVV10", "program": "dft", "energy_above_hull_meV_per_atom": 167, "magnetic_order": "none"}, "run_times": {"this_property": ["r²SCAN DFPT Raman tensors and χ⁽²⁾ with their ground state (36 atoms, 16 k-points, 36-point k-mesh for the density and further k-points of its own for the field's response): 2.4 min on 16 vCPUs (Intel Xeon)."]}}